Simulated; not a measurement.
{"material": "amorphous B₂O₃ on InAlAs₂", "family": "amorphous insulators on silicon, germanium and other cubic channels", "design": {"channel": "InAlAs2", "host": "B", "guest": null, "share": 0.2, "nitrogen": 0}, "what": "one periodic stack of amorphous B₂O₃ and InAlAs₂(001), with two interfaces", "formula": "Al24In24As40B72O120", "method": "A stack is periodic, with two abrupt interfaces on InAlAs₂(001), and has no native oxide, interlayer, hydrogen or fixed charge. Both of the channel's faces end in Al and In. The insulator has just enough extra anions to take the electrons of the faces' cut bonds. The channel is an unstrained, ordered cell of eight atoms, and not a random alloy. The insulator was melted and quenched between the faces by the learned potential PET-MAD, with every mass set to 25 u, under restraints that keep the channel whole, its back bonds free of anions, the anions apart and the film unpolarised. Then r²SCAN relaxed it for up to about eight steps at one k-point, with the channel's inner planes held, and lined up the two sides by the potentials at their atoms. The insulator's edges are medians over 6 cells of the glass alone, which PET-MAD quenched and r²SCAN relaxed. They are from PBE0 with 1/ε∞ of exact exchange, in one snapshot of PET-MAD's zero-point and 300 K vibrations. The channel's edges are HSE06's at r²SCAN's lattice, with the valence edge raised as spin–orbit coupling raises r²SCAN's. The code is our DFT code, but for the channel's lattice and spin–orbit shift and the glass's ε∞, which are VASP's.", "check_against_measurements": {"summary": "This method failed its check, against internal photoemission from one group on 12 channels and photoemission from seven groups on silicon. Between channels, a change in the insulator's conduction edge over the channel's valence edge was 0.68 eV off (root mean square), where 0.5 was allowed and predicting no change gives 0.70. A change of insulator was 0.69 eV off for electrons, against 0.64, and 0.87 for holes, against 0.92. Without silica, both were about twice as far off as predicting no change. Against internal photoemission, the conduction edges of insulators other than silica lay 0.5 eV too low on silicon, on average, and 0.5 eV too high on germanium. Barriers for holes were 0.7 eV too high on average, and Al₂O₃'s and HfO₂'s on silicon 0.9 to 2.3 eV too high. Nine of the alloy channels weren't compared, SiGe among them. The channel's gap, which the barrier for electrons subtracts, is unchecked, as are the density, the permittivity and the bonds.", "properties": {}}, "caveats": ["The potential feels no long-range field, and it sets where the ions near the interface end up, and so the interface's dipole. Melting eight pairs again in r²SCAN moved their mean barriers by up to 0.7 eV, and the standard errors leave that out.", "A stack has a gap if r²SCAN gives it over 0.3 eV at its one k-point. The others are averaged in, and the mean is unsound if they are the majority.", "By our own rule, a cell is partly crystallised if its cations' strongest Bragg peak is over half a perfect crystal's. Glassy ones have 0.15 to 0.4 of it, and some lie between.", "The hybrid's gaps of these glasses can miss those of real films by about 2 eV either way. Silica's is 9.9 eV against a measured 8.9 (Afanas'ev and Stesmans, 2000)."], "this_stack": {"electron_barrier_ev": 4.394, "hole_barrier_ev": 4.628, "r2scan_gap_at_one_k_point_ev": 1.839}, "mean_of_all_stacks": {"electron_barrier_ev": 4.237, "hole_barrier_ev": 4.786, "percent_with_a_gap": 100.0}, "partly_crystallised": false, "strongest_bragg_peak_of_the_cations": 0.179, "mean_atom_of_the_channel_faces": {"bonds_to_insulator_anions": 2.062, "bonds_to_insulator_cations": 0.0, "bonds_along_the_face": 0.0, "share_with_under_four_bonds": 0.0}, "largest_force_left_ev_angstrom": 0.156, "quench_ps": 13.8, "structure_from_learned_potential": {"lattice_angstrom": [[11.771, 0.0, 0.0], [0.0, 11.771, 0.0], [0.0, 0.0, 35.253]], "sites_fractional": [["Al", 0.0378, 0.9984, 0.416], ["In", 0.2352, 0.2314, 0.4103], ["Al", 0.9889, 0.5106, 0.4244], ["In", 0.2375, 0.7303, 0.4126], ["Al", 0.486, 0.0199, 0.415], ["In", 0.7705, 0.2487, 0.417], ["Al", 0.5454, 0.521, 0.4191], ["In", 0.7542, 0.753, 0.4184], ["As", 0.1062, 0.378, 0.3757], ["As", 0.3864, 0.1348, 0.3688], ["As", 0.1172, 0.8646, 0.3701], ["As", 0.4045, 0.6281, 0.3768], ["As", 0.6275, 0.3741, 0.3775], ["As", 0.9048, 0.1212, 0.3767], ["As", 0.6069, 0.8762, 0.3788], ["As", 0.8865, 0.6289, 0.3755], ["Al", 0.0032, 0.2523, 0.3333], ["In", 0.2514, 0.9997, 0.3319], ["Al", 0.9957, 0.7454, 0.3316], ["In", 0.2536, 0.4981, 0.3363], ["Al", 0.5073, 0.2589, 0.3326], ["In", 0.7512, 0.9992, 0.337], ["Al", 0.5038, 0.7558, 0.3336], ["In", 0.7536, 0.5032, 0.3338], ["As", 0.1142, 0.125, 0.2922], ["As", 0.3858, 0.375, 0.2922], ["As", 0.1142, 0.625, 0.2922], ["As", 0.3858, 0.875, 0.2922], ["As", 0.6142, 0.125, 0.2922], ["As", 0.8858, 0.375, 0.2922], ["As", 0.6142, 0.625, 0.2922], ["As", 0.8858, 0.875, 0.2922], ["Al", 0.0, 0.0, 0.2504], ["In", 0.25, 0.25, 0.2504], ["Al", 0.0, 0.5, 0.2504], ["In", 0.25, 0.75, 0.2504], ["Al", 0.5, 0.0, 0.2504], ["In", 0.75, 0.25, 0.2504], ["Al", 0.5, 0.5, 0.2504], ["In", 0.75, 0.75, 0.2504], ["As", 0.1142, 0.375, 0.2087], ["As", 0.3858, 0.125, 0.2087], ["As", 0.1142, 0.875, 0.2087], ["As", 0.3858, 0.625, 0.2087], ["As", 0.6142, 0.375, 0.2087], ["As", 0.8858, 0.125, 0.2087], ["As", 0.6142, 0.875, 0.2087], ["As", 0.8858, 0.625, 0.2087], ["Al", 0.0, 0.25, 0.1669], ["In", 0.25, 0.0, 0.1669], ["Al", 0.0, 0.75, 0.1669], ["In", 0.25, 0.5, 0.1669], ["Al", 0.5, 0.25, 0.1669], ["In", 0.75, 0.0, 0.1669], ["Al", 0.5, 0.75, 0.1669], ["In", 0.75, 0.5, 0.1669], ["As", 0.1142, 0.125, 0.1252], ["As", 0.3858, 0.375, 0.1252], ["As", 0.1142, 0.625, 0.1252], ["As", 0.3858, 0.875, 0.1252], ["As", 0.6142, 0.125, 0.1252], ["As", 0.8858, 0.375, 0.1252], ["As", 0.6142, 0.625, 0.1252], ["As", 0.8858, 0.875, 0.1252], ["Al", 0.0046, 0.0006, 0.0821], ["In", 0.2508, 0.248, 0.0807], ["Al", 0.0053, 0.5002, 0.0809], ["In", 0.2433, 0.7551, 0.0841], ["Al", 0.502, 0.9982, 0.0821], ["In", 0.7622, 0.2369, 0.0863], ["Al", 0.5048, 0.4949, 0.0866], ["In", 0.7494, 0.7497, 0.0838], ["As", 0.1151, 0.3743, 0.0342], ["As", 0.4013, 0.1323, 0.0411], ["As", 0.1213, 0.88, 0.0387], ["As", 0.3816, 0.6173, 0.0496], ["As", 0.6285, 0.3695, 0.0504], ["As", 0.8898, 0.1246, 0.0399], ["As", 0.6073, 0.859, 0.0389], ["As", 0.8889, 0.6321, 0.0406], ["Al", 0.9639, 0.2746, 0.9934], ["In", 0.2678, 0.0072, 0.9999], ["Al", 0.9897, 0.7691, 0.9981], ["In", 0.2979, 0.4723, 0.0014], ["Al", 0.5243, 0.2644, 0.002], ["In", 0.7586, 0.9794, 0.0038], ["Al", 0.5071, 0.6985, 0.0028], ["In", 0.7406, 0.5028, 0.0071], ["B", 0.6129, 0.7192, 0.8325], ["O", 0.0403, 0.6945, 0.9601], ["O", 0.2175, 0.4346, 0.7721], ["O", 0.5861, 0.0639, 0.4964], ["O", 0.9005, 0.4234, 0.6348], ["B", 0.4915, 0.9369, 0.7148], ["B", 0.7085, 0.2914, 0.6398], ["O", 0.1796, 0.9258, 0.525], ["O", 0.772, 0.0531, 0.8365], ["O", 0.053, 0.8389, 0.8313], ["B", 0.4713, 0.5507, 0.6417], ["O", 0.7005, 0.6096, 0.9228], ["O", 0.2333, 0.4934, 0.5893], ["O", 0.3724, 0.206, 0.6803], ["O", 0.9608, 0.6407, 0.5272], ["B", 0.1105, 0.435, 0.7572], ["O", 0.5901, 0.1092, 0.432], ["O", 0.5761, 0.5713, 0.9883], ["B", 0.778, 0.8521, 0.5993], ["O", 0.955, 0.9266, 0.4464], ["O", 0.3713, 0.9509, 0.9582], ["B", 0.5971, 0.9689, 0.7752], ["O", 0.8147, 0.8144, 0.6336], ["B", 0.1061, 0.9254, 0.8486], ["B", 0.5381, 0.5173, 0.5257], ["O", 0.731, 0.0386, 0.9514], ["O", 0.5743, 0.4547, 0.9322], ["O", 0.9702, 0.2447, 0.5444], ["B", 0.5421, 0.627, 0.5814], ["O", 0.1803, 0.214, 0.7005], ["O", 0.8872, 0.4142, 0.5684], ["O", 0.0133, 0.1319, 0.6789], ["O", 0.321, 0.6671, 0.8008], ["B", 0.2229, 0.2119, 0.5346], ["B", 0.3091, 0.3656, 0.768], ["O", 0.4401, 0.0409, 0.7109], ["O", 0.074, 0.0106, 0.9455], ["O", 0.1172, 0.7233, 0.6859], ["O", 0.921, 0.6942, 0.8161], ["O", 0.485, 0.8615, 0.9115], ["B", 0.8806, 0.059, 0.823], ["O", 0.9657, 0.5187, 0.9396], ["O", 0.3985, 0.4694, 0.63], ["O", 0.8991, 0.3876, 0.5032], ["B", 0.8605, 0.3909, 0.6701], ["B", 0.1283, 0.1393, 0.6763], ["B", 0.3912, 0.5305, 0.4781], ["B", 0.526, 0.1728, 0.6254], ["O", 0.9424, 0.1899, 0.7572], ["B", 0.2192, 0.3443, 0.4865], ["O", 0.4577, 0.3879, 0.9844], ["B", 0.4588, 0.4142, 0.8163], ["O", 0.8385, 0.3943, 0.9086], ["B", 0.2291, 0.667, 0.824], ["B", 0.878, 0.9016, 0.474], ["O", 0.6202, 0.4956, 0.4996], ["O", 0.9192, 0.3722, 0.437], ["B", 0.1935, 0.537, 0.4578], ["O", 0.2153, 0.3267, 0.5247], ["B", 0.8221, 0.6976, 0.8366], ["B", 0.6942, 0.147, 0.9501], ["B", 0.0011, 0.7158, 0.688], ["O", 0.4981, 0.5598, 0.6796], ["O", 0.2913, 0.8167, 0.6863], ["B", 0.2928, 0.2421, 0.706], ["O", 0.8686, 0.3829, 0.9764], ["O", 0.251, 0.6785, 0.8622], ["O", 0.939, 0.8128, 0.686], ["B", 0.3183, 0.4295, 0.6052], ["O", 0.1455, 0.8775, 0.6434], ["B", 0.9411, 0.3303, 0.4727], ["B", 0.6897, 0.5714, 0.4815], ["O", 0.0037, 0.2008, 0.9537], ["O", 0.0076, 0.2338, 0.4781], ["O", 0.0982, 0.1963, 0.8009], ["O", 0.1328, 0.1462, 0.5233], ["O", 0.6657, 0.8412, 0.5913], ["B", 0.433, 0.1081, 0.6794], ["O", 0.829, 0.6868, 0.8753], ["O", 0.4637, 0.6615, 0.904], ["B", 0.8931, 0.43, 0.9402], ["O", 0.2924, 0.8351, 0.5693], ["B", 0.9159, 0.3472, 0.5393], ["B", 0.425, 0.8621, 0.9449], ["B", 0.8806, 0.8702, 0.659], ["O", 0.4772, 0.5229, 0.7494], ["O", 0.2119, 0.8648, 0.4618], ["O", 0.1754, 0.1442, 0.9816], ["O", 0.6984, 0.3052, 0.8701], ["O", 0.1217, 0.9316, 0.887], ["O", 0.6112, 0.2317, 0.6424], ["B", 0.916, 0.0769, 0.7555], ["B", 0.8947, 0.6159, 0.4957], ["B", 0.6307, 0.3895, 0.8559], ["O", 0.4272, 0.5353, 0.5148], ["O", 0.754, 0.3157, 0.6049], ["O", 0.1744, 0.048, 0.4334], ["B", 0.2152, 0.9183, 0.5621], ["O", 0.4861, 0.8578, 0.6866], ["O", 0.659, 0.5986, 0.4437], ["O", 0.9371, 0.5923, 0.4616], ["B", 0.7644, 0.6958, 0.9071], ["O", 0.4262, 0.7531, 0.9645], ["O", 0.5355, 0.7238, 0.5599], ["B", 0.6296, 0.9957, 0.5238], ["B", 0.4853, 0.5387, 0.7153], ["O", 0.6701, 0.0633, 0.7744], ["O", 0.6076, 0.9388, 0.8136], ["O", 0.1325, 0.5863, 0.4294], ["O", 0.7289, 0.194, 0.4705], ["O", 0.7812, 0.8434, 0.4666], ["B", 0.5893, 0.8273, 0.563], ["O", 0.6103, 0.1867, 0.9737], ["O", 0.1434, 0.0175, 0.8275], ["O", 0.434, 0.5215, 0.8278], ["B", 0.9852, 0.5137, 0.708], ["B", 0.9359, 0.0482, 0.6861], ["B", 0.0232, 0.2496, 0.7765], ["B", 0.372, 0.228, 0.5807], ["B", 0.1701, 0.9821, 0.6279], ["O", 0.9193, 0.4196, 0.7015], ["O", 0.3977, 0.5479, 0.955], ["B", 0.0699, 0.6756, 0.5321], ["O", 0.0811, 0.5114, 0.7297], ["O", 0.2766, 0.2747, 0.4638], ["O", 0.0965, 0.6165, 0.9008], ["O", 0.5449, 0.9107, 0.7478], ["B", 0.6887, 0.0251, 0.8119], ["O", 0.1559, 0.4374, 0.4724], ["O", 0.2812, 0.6758, 0.6092], ["O", 0.1292, 0.6474, 0.5641], ["O", 0.7626, 0.3267, 0.6723], ["B", 0.5059, 0.4884, 0.9634], ["B", 0.32, 0.7836, 0.6027], ["O", 0.5611, 0.5258, 0.5634], ["O", 0.3162, 0.3173, 0.5968], ["B", 0.2137, 0.6072, 0.5868], ["O", 0.7528, 0.2214, 0.9275], ["O", 0.64, 0.4983, 0.8703], ["B", 0.8311, 0.9438, 0.5402], ["O", 0.1878, 0.0759, 0.6502], ["O", 0.3151, 0.1687, 0.5529], ["O", 0.327, 0.308, 0.7346], ["B", 0.2051, 0.6583, 0.8969], ["B", 0.2548, 0.9697, 0.446], ["B", 0.0724, 0.1072, 0.8238], ["B", 0.6355, 0.5233, 0.908], ["O", 0.1216, 0.7396, 0.5037], ["O", 0.9007, 0.0234, 0.7218], ["O", 0.4447, 0.4745, 0.4505], ["O", 0.9495, 0.6138, 0.6923], ["O", 0.527, 0.6268, 0.6196], ["B", 0.638, 0.1243, 0.4675], ["O", 0.9674, 0.1056, 0.8432], ["O", 0.5566, 0.3611, 0.8283], ["O", 0.2691, 0.6757, 0.9285], ["B", 0.7619, 0.3056, 0.9025], ["O", 0.5625, 0.9077, 0.5366], ["B", 0.3855, 0.6543, 0.9346], ["O", 0.1771, 0.9917, 0.5893], ["B", 0.4265, 0.6276, 0.8125], ["O", 0.1196, 0.6611, 0.8103], ["O", 0.3662, 0.9733, 0.4398], ["O", 0.9028, 0.0131, 0.7876], ["O", 0.7208, 0.7063, 0.8179], ["O", 0.9051, 0.9337, 0.5106], ["O", 0.8917, 0.9862, 0.6567], ["B", 0.044, 0.9472, 0.9151], ["O", 0.48, 0.1983, 0.5908], ["O", 0.6028, 0.7603, 0.869], ["O", 0.5193, 0.6971, 0.811], ["B", 0.0351, 0.2041, 0.5152], ["B", 0.086, 0.1208, 0.9592], ["O", 0.029, 0.3621, 0.7698], ["O", 0.7775, 0.6177, 0.5006], ["O", 0.391, 0.8354, 0.6278], ["B", 0.0307, 0.729, 0.8207], ["B", 0.5144, 0.7614, 0.8942], ["O", 0.8562, 0.8897, 0.5734], ["O", 0.4857, 0.0817, 0.646], ["O", 0.8925, 0.869, 0.9785], ["B", 0.0343, 0.6114, 0.9336], ["O", 0.3877, 0.3484, 0.7954], ["O", 0.291, 0.5899, 0.4696], ["B", 0.8697, 0.8535, 0.9394], ["B", 0.1704, 0.8425, 0.4988], ["O", 0.7799, 0.7844, 0.9322], ["B", 0.1833, 0.8078, 0.6723], ["B", 0.8482, 0.3839, 0.6031], ["O", 0.7374, 0.0113, 0.5368], ["B", 0.3898, 0.836, 0.6666], ["O", 0.9405, 0.8926, 0.9122]]}, "structure_after_r2scan": {"lattice_angstrom": [[11.771, 0.0, 0.0], [0.0, 11.771, 0.0], [0.0, 0.0, 35.253]], "sites_fractional": [["Al", 0.0342, 0.9982, 0.4165], ["In", 0.2302, 0.2368, 0.4142], ["Al", 0.9593, 0.5338, 0.4279], ["In", 0.2269, 0.7241, 0.4121], ["Al", 0.4819, 0.02, 0.4157], ["In", 0.7663, 0.2492, 0.418], ["Al", 0.5373, 0.5199, 0.4174], ["In", 0.7462, 0.7495, 0.4202], ["As", 0.099, 0.3793, 0.3782], ["As", 0.382, 0.1415, 0.3715], ["As", 0.116, 0.8666, 0.3703], ["As", 0.3974, 0.6282, 0.3765], ["As", 0.6272, 0.3742, 0.3773], ["As", 0.9023, 0.1233, 0.3779], ["As", 0.6014, 0.8751, 0.3798], ["As", 0.8769, 0.6357, 0.3739], ["Al", 0.0037, 0.2527, 0.3338], ["In", 0.2538, 0.0027, 0.3326], ["Al", 0.9959, 0.747, 0.3313], ["In", 0.2486, 0.4934, 0.3368], ["Al", 0.5059, 0.258, 0.333], ["In", 0.7489, 0.9974, 0.338], ["Al", 0.5017, 0.7548, 0.3336], ["In", 0.7519, 0.501, 0.333], ["As", 0.1142, 0.125, 0.2922], ["As", 0.3858, 0.375, 0.2922], ["As", 0.1142, 0.625, 0.2922], ["As", 0.3858, 0.875, 0.2922], ["As", 0.6142, 0.125, 0.2922], ["As", 0.8858, 0.375, 0.2922], ["As", 0.6142, 0.625, 0.2922], ["As", 0.8858, 0.875, 0.2922], ["Al", 0.0, 0.0, 0.2504], ["In", 0.25, 0.25, 0.2504], ["Al", 0.0, 0.5, 0.2504], ["In", 0.25, 0.75, 0.2504], ["Al", 0.5, 0.0, 0.2504], ["In", 0.75, 0.25, 0.2504], ["Al", 0.5, 0.5, 0.2504], ["In", 0.75, 0.75, 0.2504], ["As", 0.1142, 0.375, 0.2087], ["As", 0.3858, 0.125, 0.2087], ["As", 0.1142, 0.875, 0.2087], ["As", 0.3858, 0.625, 0.2087], ["As", 0.6142, 0.375, 0.2087], ["As", 0.8858, 0.125, 0.2087], ["As", 0.6142, 0.875, 0.2087], ["As", 0.8858, 0.625, 0.2087], ["Al", 0.0, 0.25, 0.1669], ["In", 0.25, 0.0, 0.1669], ["Al", 0.0, 0.75, 0.1669], ["In", 0.25, 0.5, 0.1669], ["Al", 0.5, 0.25, 0.1669], ["In", 0.75, 0.0, 0.1669], ["Al", 0.5, 0.75, 0.1669], ["In", 0.75, 0.5, 0.1669], ["As", 0.1142, 0.125, 0.1252], ["As", 0.3858, 0.375, 0.1252], ["As", 0.1142, 0.625, 0.1252], ["As", 0.3858, 0.875, 0.1252], ["As", 0.6142, 0.125, 0.1252], ["As", 0.8858, 0.375, 0.1252], ["As", 0.6142, 0.625, 0.1252], ["As", 0.8858, 0.875, 0.1252], ["Al", 0.0019, 0.0026, 0.0812], ["In", 0.2468, 0.2501, 0.0812], ["Al", 0.0012, 0.5015, 0.0819], ["In", 0.2384, 0.7601, 0.0841], ["Al", 0.4978, 0.0, 0.0825], ["In", 0.7593, 0.24, 0.0861], ["Al", 0.5006, 0.4985, 0.0865], ["In", 0.7443, 0.7538, 0.0842], ["As", 0.1051, 0.3753, 0.0353], ["As", 0.3932, 0.1317, 0.0412], ["As", 0.1128, 0.8785, 0.0371], ["As", 0.3734, 0.6193, 0.0502], ["As", 0.6195, 0.3678, 0.0504], ["As", 0.8868, 0.1298, 0.0389], ["As", 0.5975, 0.8589, 0.0394], ["As", 0.8802, 0.6295, 0.0422], ["Al", 0.9511, 0.2857, 0.9927], ["In", 0.2594, 0.0082, 0.999], ["Al", 0.9734, 0.7646, 0.9989], ["In", 0.2838, 0.4744, 0.0033], ["Al", 0.5132, 0.2639, 0.0021], ["In", 0.7491, 0.9843, 0.0068], ["Al", 0.4956, 0.6994, 0.0025], ["In", 0.7283, 0.5052, 0.008], ["B", 0.5872, 0.6989, 0.8298], ["O", 0.0127, 0.6865, 0.9603], ["O", 0.1645, 0.4278, 0.7745], ["O", 0.5863, 0.0602, 0.4974], ["O", 0.8641, 0.4658, 0.6412], ["B", 0.4231, 0.9627, 0.7252], ["B", 0.6577, 0.3563, 0.6402], ["O", 0.153, 0.9323, 0.5243], ["O", 0.6953, 0.0666, 0.8388], ["O", 0.0116, 0.8318, 0.8482], ["B", 0.409, 0.5822, 0.6424], ["O", 0.6711, 0.6097, 0.9197], ["O", 0.1883, 0.5252, 0.5891], ["O", 0.293, 0.1953, 0.6788], ["O", 0.9314, 0.6618, 0.5264], ["B", 0.0561, 0.4409, 0.7617], ["O", 0.5882, 0.1071, 0.4331], ["O", 0.5639, 0.571, 0.9889], ["B", 0.769, 0.8359, 0.5979], ["O", 0.9527, 0.9253, 0.4472], ["O", 0.3672, 0.951, 0.9585], ["B", 0.4947, 0.9877, 0.7883], ["O", 0.7958, 0.8132, 0.6348], ["B", 0.0423, 0.9414, 0.8505], ["B", 0.4839, 0.5073, 0.5261], ["O", 0.7139, 0.0316, 0.9534], ["O", 0.5539, 0.4523, 0.933], ["O", 0.9232, 0.2708, 0.5502], ["B", 0.4919, 0.6272, 0.5801], ["O", 0.1024, 0.2307, 0.6958], ["O", 0.87, 0.4511, 0.5741], ["O", 0.9268, 0.1617, 0.6795], ["O", 0.2997, 0.6856, 0.8045], ["B", 0.1664, 0.2163, 0.5426], ["B", 0.2533, 0.3564, 0.7678], ["O", 0.3955, 0.0733, 0.7194], ["O", 0.0323, 0.0211, 0.9501], ["O", 0.06, 0.7531, 0.6931], ["O", 0.8982, 0.6941, 0.8169], ["O", 0.4598, 0.8551, 0.9082], ["B", 0.792, 0.0755, 0.8176], ["O", 0.927, 0.5233, 0.9323], ["O", 0.3398, 0.4941, 0.6342], ["O", 0.8809, 0.4221, 0.5081], ["B", 0.8099, 0.4399, 0.675], ["B", 0.0408, 0.161, 0.6723], ["B", 0.3722, 0.4874, 0.471], ["B", 0.4787, 0.2288, 0.6348], ["O", 0.8461, 0.2221, 0.7551], ["B", 0.1836, 0.35, 0.4916], ["O", 0.4434, 0.3883, 0.9865], ["B", 0.406, 0.4038, 0.8161], ["O", 0.7951, 0.3934, 0.908], ["B", 0.2065, 0.6878, 0.8273], ["B", 0.8745, 0.8993, 0.4741], ["O", 0.5784, 0.5241, 0.5051], ["O", 0.8985, 0.3958, 0.4417], ["B", 0.17, 0.5308, 0.4577], ["O", 0.1682, 0.3266, 0.529], ["B", 0.7973, 0.6948, 0.8366], ["B", 0.6798, 0.1406, 0.9498], ["B", 0.9451, 0.7517, 0.699], ["O", 0.4189, 0.6169, 0.68], ["O", 0.2313, 0.8501, 0.6904], ["B", 0.2161, 0.2397, 0.7041], ["O", 0.8502, 0.3876, 0.9747], ["O", 0.2273, 0.6949, 0.8656], ["O", 0.8847, 0.8501, 0.6936], ["B", 0.2625, 0.4555, 0.6083], ["O", 0.0852, 0.8951, 0.6459], ["B", 0.9146, 0.3566, 0.4779], ["B", 0.655, 0.5875, 0.4855], ["O", 0.0036, 0.2208, 0.9534], ["O", 0.9658, 0.2524, 0.4842], ["O", 0.0211, 0.1772, 0.786], ["O", 0.0745, 0.1532, 0.5314], ["O", 0.6628, 0.8071, 0.5861], ["B", 0.3915, 0.1389, 0.6875], ["O", 0.8032, 0.6955, 0.8753], ["O", 0.4375, 0.655, 0.9031], ["B", 0.86, 0.4317, 0.9372], ["O", 0.2621, 0.8665, 0.5745], ["B", 0.8884, 0.3809, 0.5446], ["B", 0.4119, 0.8596, 0.9436], ["B", 0.8348, 0.8877, 0.6612], ["O", 0.3828, 0.5248, 0.7433], ["O", 0.2067, 0.8666, 0.463], ["O", 0.1757, 0.1418, 0.9754], ["O", 0.6459, 0.3009, 0.8734], ["O", 0.0569, 0.9934, 0.8848], ["O", 0.5498, 0.3188, 0.6372], ["B", 0.8041, 0.1147, 0.7499], ["B", 0.8587, 0.6379, 0.4968], ["B", 0.5791, 0.3841, 0.8579], ["O", 0.3829, 0.4787, 0.5096], ["O", 0.72, 0.3663, 0.6073], ["O", 0.1696, 0.0498, 0.435], ["B", 0.1717, 0.93, 0.5628], ["O", 0.4253, 0.888, 0.6956], ["O", 0.637, 0.6038, 0.4463], ["O", 0.8917, 0.6245, 0.4604], ["B", 0.7404, 0.6952, 0.9075], ["O", 0.4146, 0.7517, 0.9637], ["O", 0.5091, 0.7183, 0.5568], ["B", 0.6304, 0.9858, 0.5227], ["B", 0.3983, 0.569, 0.7126], ["O", 0.557, 0.0887, 0.7858], ["O", 0.5201, 0.955, 0.8256], ["O", 0.1041, 0.5936, 0.4336], ["O", 0.7227, 0.1978, 0.472], ["O", 0.7732, 0.8497, 0.4664], ["B", 0.5811, 0.8104, 0.559], ["O", 0.6013, 0.1889, 0.9737], ["O", 0.0604, 0.0066, 0.8185], ["O", 0.3767, 0.5124, 0.8247], ["B", 0.9295, 0.5492, 0.7198], ["B", 0.8445, 0.0804, 0.6828], ["B", 0.9465, 0.256, 0.7708], ["B", 0.3046, 0.2461, 0.5915], ["B", 0.0936, 0.995, 0.6261], ["O", 0.8627, 0.4608, 0.7081], ["O", 0.382, 0.5478, 0.9569], ["B", 0.0399, 0.6969, 0.5315], ["O", 0.0269, 0.5338, 0.7402], ["O", 0.2511, 0.2887, 0.469], ["O", 0.0781, 0.6133, 0.9017], ["O", 0.4447, 0.9257, 0.7612], ["B", 0.5971, 0.0442, 0.8204], ["O", 0.1233, 0.4461, 0.4784], ["O", 0.2361, 0.7048, 0.6134], ["O", 0.0917, 0.6864, 0.566], ["O", 0.7041, 0.3894, 0.6741], ["B", 0.4899, 0.4871, 0.9647], ["B", 0.2795, 0.812, 0.6079], ["O", 0.4817, 0.5217, 0.5647], ["O", 0.2495, 0.3428, 0.6024], ["B", 0.1711, 0.6394, 0.589], ["O", 0.7353, 0.2077, 0.9239], ["O", 0.5962, 0.4953, 0.8691], ["B", 0.8295, 0.9309, 0.5407], ["O", 0.0879, 0.0974, 0.6439], ["O", 0.2502, 0.1768, 0.5657], ["O", 0.2555, 0.2918, 0.7353], ["B", 0.1843, 0.6615, 0.8995], ["B", 0.2502, 0.9705, 0.4471], ["B", 0.993, 0.098, 0.8123], ["B", 0.6051, 0.5222, 0.9066], ["O", 0.1015, 0.7458, 0.502], ["O", 0.7793, 0.0736, 0.7145], ["O", 0.446, 0.4461, 0.4461], ["O", 0.8926, 0.6559, 0.7103], ["O", 0.476, 0.6411, 0.6182], ["B", 0.6353, 0.1238, 0.4685], ["O", 0.8921, 0.1077, 0.8331], ["O", 0.4992, 0.3517, 0.8322], ["O", 0.2484, 0.6723, 0.9316], ["B", 0.7232, 0.3007, 0.9024], ["O", 0.5627, 0.8958, 0.5337], ["B", 0.3664, 0.6519, 0.9356], ["O", 0.1063, 0.9902, 0.5875], ["B", 0.394, 0.6201, 0.8117], ["O", 0.099, 0.6867, 0.8125], ["O", 0.362, 0.9742, 0.4412], ["O", 0.7876, 0.0436, 0.7798], ["O", 0.6977, 0.6918, 0.8169], ["O", 0.9042, 0.9198, 0.5116], ["O", 0.8272, 0.0022, 0.6546], ["B", 0.9978, 0.9722, 0.9173], ["O", 0.4074, 0.2139, 0.6047], ["O", 0.5687, 0.751, 0.864], ["O", 0.5016, 0.6626, 0.8071], ["B", 0.9847, 0.2211, 0.5217], ["B", 0.0747, 0.1296, 0.9585], ["O", 0.9706, 0.3677, 0.7707], ["O", 0.744, 0.6309, 0.5054], ["O", 0.3465, 0.8595, 0.6349], ["B", 0.0026, 0.7367, 0.826], ["B", 0.4858, 0.7538, 0.8909], ["O", 0.8512, 0.8771, 0.5742], ["O", 0.4815, 0.1495, 0.6636], ["O", 0.87, 0.8616, 0.9816], ["B", 0.0068, 0.6087, 0.9323], ["O", 0.3404, 0.3386, 0.7927], ["O", 0.2826, 0.557, 0.4584], ["B", 0.8432, 0.8503, 0.9427], ["B", 0.1523, 0.849, 0.498], ["O", 0.7571, 0.7764, 0.9351], ["B", 0.1244, 0.8348, 0.6764], ["B", 0.8195, 0.427, 0.6078], ["O", 0.737, 0.9998, 0.5369], ["B", 0.3345, 0.8646, 0.6734], ["O", 0.9074, 0.8986, 0.9155]]}, "definitions": "The barrier for holes is the channel's valence edge less the insulator's, and that for electrons is the insulator's conduction edge less the channel's. By our own rule, the glass's valence edge passes over one filled level for every 20 anions, which in oxides usually puts it 0.2 to 0.7 eV under the highest, and with nitrogen can put it further. Its conduction edge passes over up to as many empty levels that are spread over fewer than ten atoms.", "run_times": ["r²SCAN and HSE06 on the channel's crystal in our DFT code (8 atoms): 322 s on 16 vCPUs (Intel Xeon).", "melt, quench and vibrations of the glass with PET-MAD, 6 runs (130 atoms): 1,594 to 1,760 s each on 4 vCPUs (Intel Xeon).", "r²SCAN relaxation of the glass in our DFT code, 6 runs (130 atoms): 505 to 1,236 s each on 16 vCPUs (AMD EPYC, Intel Xeon).", "levels of the glass in our DFT code, once with HSE06 and twice with dielectric-dependent PBE0, 6 runs (130 atoms): 222 to 370 s each on 16 vCPUs (AMD EPYC, Intel Xeon).", "melt and quench of the insulator on the channel with PET-MAD, 10 runs (280 atoms): 725 to 1,945 s each on 16 vCPUs (AMD EPYC, Intel Xeon).", "r²SCAN relaxation of the stack in our DFT code, 10 runs (280 atoms): 270 to 1,037 s each on 16 vCPUs (AMD EPYC, Intel Xeon)."]}